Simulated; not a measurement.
{"formula": "GeSe2", "space_group": "P2_1/c", "property": "point defect", "of": {"defect": "Sb on Ge's site", "site": ["Ge", "4e", 0.1592, 0.5005, 0.2994]}, "method": {"name": "HSE06 supercell at one k-point, with the atoms relaxed from where r²SCAN+rVV10 left them after a search in PBEsol, and corrected for its size, with r²SCAN+rVV10's changes of energy in a larger supercell of 192 atoms", "program": "VASP 6.6.1, with our DFT code for the band gap and the permittivities, and pydefect 0.10.1 for the correction", "known_error": "Twenty donors' levels were 0.13 eV from measured ones on average, but the eight deeper than 0.1 eV were 0.3 off and the worst 1.2; those tests had no larger supercell and no relaxation in the hybrid."}, "notes": ["Only the nearest neighbours are listed, so longer bonds may be left out. An element's sites are numbered in the order in which the structure lists them.", "The remaining notes are on the crystal's structure and ground state.", "A real form can lie above another if it is made at high pressure or temperature. DFT can also misrank two forms, as r²SCAN puts rutile above anatase, and hcp Co above bcc.", "The gap in r²SCAN+rVV10 is typically 20 to 30% too narrow, by our tests."], "caution": "Some of these results are doubtful; see the notes after them.", "structure": {"cell": {"a": 7.035, "b": 16.937, "c": 11.844, "beta": 90.84}, "sites": [["Ge", "4e", 0.1708, 0.1492, 0.2772], ["Ge", "4e", 0.1592, 0.5005, 0.2994], ["Ge", "4e", 0.342, 0.1537, 0.7216], ["Ge", "4e", 0.326, 0.6903, 0.2269], ["Se", "4e", 0.0824, 0.6605, 0.0948], ["Se", "4e", 0.1585, 0.2449, 0.1334], ["Se", "4e", 0.174, 0.0223, 0.1927], ["Se", "4e", 0.2296, 0.116, 0.9019], ["Se", "4e", 0.2774, 0.0358, 0.6195], ["Se", "4e", 0.326, 0.6775, 0.791], ["Se", "4e", 0.3278, 0.6071, 0.3863], ["Se", "4e", 0.4259, 0.1705, 0.4034]], "relaxed_in": "r²SCAN+rVV10", "starting_structure": "a calculated one from the Materials Project"}, "values": {"host_band_gap_eV": 2.52, "stable_charges": [1, 0, -1], "transition_levels": [{"charges": "+1/0", "above_valence_band_eV": 1.25, "below_conduction_band_eV": 1.27}, {"charges": "0/-1", "above_valence_band_eV": 1.67, "below_conduction_band_eV": 0.84}], "capture_of_a_carrier": {"charge_before": 1, "captures": "electron", "zero_phonon_line_eV": 1.27, "relaxation_energy_eV": 0.56, "mean_phonon_energy_meV": 23, "huang_rhys_factor": 24.2, "classical_barrier_to_nonradiative_capture_eV": 0.22, "emission_peak_if_radiative_eV": 0.7, "emission_width_at_300_K_eV": 0.41}}, "ground_state": {"method": "r²SCAN+rVV10", "program": "our DFT code", "energy_above_hull_meV_per_atom": 9, "magnetic_order": "none"}, "notes_on_the_results": {"notes": ["Charges from +1 to −1 were calculated, in a supercell of 96 atoms whose images lie 13.7 Å apart. There, at one mean-value k-point, away from Γ, VASP relaxed 42 defect structures with PBEsol, and then, with r²SCAN+rVV10, the best at each charge that the defect held. A relaxation stops, often at its first step in the second functional, once it is predicted to gain under 4 meV more in the first or 8 meV in the second, and that gain is counted. One that runs out of steps may have up to 50 meV left. The size correction (after Kumagai and Oba) uses a static permittivity of 5.4 to 9.5 by axis. Each of three sites of Ge had its own search through the charges. The numbers here are for the site Ge2, on which the defect costs least in r²SCAN+rVV10, to within 0.05 eV, at a charge of 0. Of the four sites that Ge has, only three were calculated.", "VASP then relaxed the perfect cell and three of the defect's structures in HSE06, on the same lattice but without dispersion forces. The perfect cell's atoms moved by up to 0.03 Å, which gained 0.13 eV, and the defect's structures were given the same moves beforehand. The valence-band top is the perfect cell's highest level, moved by r²SCAN's step from its k-point to the true top. The gap of 2.52 eV is HSE06's by our DFT code on r²SCAN's structure, plus the 0.08 eV by which relaxing widened it at the cell's k-point.", "With r²SCAN+rVV10, VASP also relaxed the states that are stable or nearly so in a larger supercell, of 192 atoms whose images lie 18.3 Å apart, and corrected them likewise. That changed their energies by −0.02 eV at +1, −0.01 eV at 0 and −0.01 eV at −1. HSE06 wasn't run in that cell, and its energies at those charges are given the same changes.", "As the Fermi level rises through the gap, the defect's charge goes from +1 to 0, then −1. (+1/0) lies 1.25 eV above the valence-band top and 1.27 eV below the conduction-band bottom. (0/−1) lies 1.67 eV above the valence-band top and 0.84 eV below the conduction-band bottom.", "Counting from the valence-band top, the study from r²SCAN+rVV10's energies, in HSE06's gap of 2.44 eV on r²SCAN's structure, has (+1/0) at 1.02 eV; (0/−1) at 1.52 eV.", "At a charge of +1, it has 4 Se at 2.51 Å, where Ge had 4 Se at 2.36 Å. At a charge of 0, with one unpaired electron and 85% of the atoms' spin on three Se and one Sb, it has 4 Se at 2.56 to 2.63 Å, where Ge had 4 Se at 2.36 Å. At a charge of −1, it has 4 Se at 2.60 to 2.86 Å, where Ge had 4 Se at 2.36 Å, and lies 0.5 Å off the site, and 2 Se atoms have moved 0.7 Å away from the defect's site.", "The defect's own relaxation in HSE06 gained 0.03 eV at +1, 0.01 eV at 0 and 0.04 eV at −1.", "At a charge of +1 the defect can capture an electron from the conduction-band bottom, which frees 1.27 eV. The atoms then move, by 6.8 amu^½ Å in mass-weighted distance, and give 0.56 eV to phonons, so the emission peaks at 0.70 eV. Of that relaxation, 0.05 eV is the correction for the cell's size, mostly for the ions' polarisation beyond it. The motion and its forces are only those within the cell. By the forces that set off that motion, the phonons' mean energy is 23 meV, and so the Huang–Rhys factor is 24. That makes the band 0.27 eV wide at half its height in the cold, and 0.41 eV at 300 K. The two states' parabolas cross 0.22 eV up, which is the classical barrier to capture without light. Any error in HSE06's gap passes into these energies. Stiff modes rule the phonons' mean energy, so the Huang–Rhys factor is a lower bound. In our one test, HSE06 put the emission of C in GaN 0.6 eV too low.", "The levels on the other sites are only for information, and are from r²SCAN+rVV10's energies in the first supercell, counted from HSE06's valence-band top. On Ge4 it costs 0.07 eV more in mid-gap, and has (+1/0) unsettled at 0.93 eV; (0/−1) at 1.31 eV. On Ge1 it costs 0.14 eV more in mid-gap, and has (+1/0) unsettled at 0.98 eV; (0/−1) at 1.29 eV.", "HSE06 often makes so wide a gap too narrow, by a few tenths of an eV or, in the widest, by over 2 eV, so levels may lie further from one edge or both than is given, and one just inside the true gap may be missed.", "The remaining notes are on the crystal's structure and ground state.", "The crystal lies 9 meV per atom above another structure of this formula, one from the Materials Project in space group I-42d, whose strongest bonds, judged by their lengths, form a three-dimensional network."]}, "run_times": {"this_property": ["Our DFT code, r²SCAN single point (48 atoms, 8 k-points): 43 s on 4 vCPUs (AMD EPYC 9R45).", "Our DFT code, r²SCAN single point (48 atoms, 36 k-points): 36 s on 16 vCPUs (AMD EPYC).", "Our DFT code, r²SCAN single point with band energies, 4 runs (48 atoms): from 37 s (8 k-points, bands at 10 k-points) to 62 s (8 k-points, bands at 27 k-points) on 16 vCPUs (Intel Xeon), summing to 3.1 min.", "Our DFT code, HSE06 single point with band energies (48 atoms, 4 k-points, bands at 2 k-points): 50 min on 32 vCPUs (AMD EPYC).", "Our DFT code, r²SCAN DFPT Γ-point phonons, permittivity and Born charges with their ground state (48 atoms, 12 k-points, 30-point k-mesh for the density and further k-points of its own for the field's response): 30 min on 16 vCPUs (Intel Xeon).", "pydefect, finite-size charge corrections, 55 runs: 1 to 5 s each on 4 vCPUs, summing to 2.5 min.", "Its runs, timed or not, include those on the perfect crystal, and the semilocal search for the defect's structures."]}}